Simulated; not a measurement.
{"property": "formation energy and charge levels of a defect in a 2D semiconductor or insulator", "host": "monolayer MoTe₂ (2H)", "formula": "MoTe2", "defect": "Se on a site of Te beside a vacancy on a site of Te across the layer", "symbol": "Se_Te–v_Te(across)", "series": ["Atoms on a site of Te, beside a vacancy on a site of Te across the layer, in monolayer MoTe₂, with what is put in changing", "Monolayers with Se on the site of an anion beside a vacancy on the site of an anion across the layer, with the host changing"], "method": "Plane-wave PAW DFT in our DFT code, on a free-standing monolayer that repeats only in its plane, with no symmetry and no vibrations. r²SCAN+rVV10 made 98 rough relaxations in a cell of 36 sites at one k-point, from different sites, remade bonds, random moves and net spins, and from the lowest neutral shapes among 120 relaxations in a learned potential. The search had no starts from the learned potential PET-MAD. In 3,051 other cases its starts gave a neutral form over 0.1 eV (4% of a typical gap) below the other first starts' in 1.0%, and such a form of another defect in 2.4%. That test covered only neutral states. r²SCAN+rVV10 relaxed the lowest few at each charge in the main cell of 108 sites at Γ, and HSE06, which has no dispersion here, relaxed the lowest few of those, and each charge's shape at the next. r²SCAN+rVV10 also tried HSE06's lowest. rev-vdW-DF2 relaxed only r²SCAN+rVV10's lowest, or failing that HSE06's. Each of these three functionals has its own lattice, which is held. Forces were brought under 0.025 eV/Å. The charges from −2 to +2 were tried. The screened hybrid is a single point on HSE06's structure. It is r²SCAN with a share of exact exchange that follows the sheet's calculated screening, from 5% at short range to 100% at long range. Spin–orbit coupling is only in the values that name it, which are single points with any moment along the normal. Each listed charge's lowest state in the main cell was tested by our DFT code's search for lower electronic states. A charged cell is corrected to a lone defect by our own form of the dielectric-slab correction (after Komsa and others, Phys. Rev. X 4, 031044), with r²SCAN+rVV10's static polarisabilities and the far atoms' potentials.", "lab_check_and_known_error": "This kind missed its lab check for levels, sites and ionisation energies, and passed it for the type of doping. The levels were measured by tunnelling in Mo and W dichalcogenides on substrates, while these sheets are free, and are themselves uncertain by 0.1 to 0.35 eV. With spin–orbit shifts added, HSE06's one-electron levels missed 21 measured depths by 0.30 eV on average (14% of the gap, against a mark of 10%), mostly by being shallower, and ordered 87% of clearly different pairs rightly. Its charge transition levels missed 12 by 0.29 eV (15%), the screened hybrid's by 0.27 (14%), and both ordered only 55% rightly. HSE06 had the measured type of doping in 24 of 26 cases, and the site, shape or spin in 10 of 14, some of them measured on thicker crystals, and two hosts' ionisation energies missed by 3% on average. Before doubtful measurements were set aside those were 25 of 29, 10 of 15 and, for three hosts, 6%. No formation energy was checked against a measurement. In r²SCAN+rVV10, and mostly in Mo and W dichalcogenides, a cell about twice as large moved formation energies and levels by 0.02 eV on average (under 1% of the mean energy or gap), though a shallow carrier's can move by 0.2. In that functional VASP repeated 49 formation energies to 0.02 eV on average (0.7% of their mean size), and 99 levels to under 0.01 eV (0.3% of the gap). In 59 cases from across this kind, a search with three times the starts found an HSE06 state that was over 0.1 eV lower (4% of a typical gap) at 10 of 195 charges, by up to 0.85 eV, though at none in a Mo or W dichalcogenide.", "definitions": "A defect counts as named while its guests stay near their sites and no other atom leaves its own by most of a bond. Other defects of the same atoms, such as swaps, weren't searched in full. Charge transition levels are thermodynamic, between the lowest shapes and spins found at each charge, and include the weakly screened energy of charging a sheet in vacuum. Of the band gaps, only the screened hybrid's and G₀W₀'s have that energy too, so a level just beyond another method's edge (a negative depth) can be inside a free sheet's gap. The screened hybrid's depths can be a few tenths of an eV too large, as its gap is mostly wider than G₀W₀'s and lacks spin–orbit coupling. A substrate or a dielectric would narrow the gap, and make donors and acceptors shallower. A carrier spreads over the cell if its mean weight on the outer half of the atoms is over 60% of that on all. A charge that is only such a carrier isn't counted, and a method that doesn't hold a charge has no value for its levels. A defect that is positive at mid-gap acts as a donor, and one that is negative as an acceptor, while a neutral one may still be a deep trap. There two charges are given where a level lies within 0.1 eV, and a neutral defect's spread carrier counts as given up. The screening length is 2π times the in-plane polarisability. One-electron levels are Kohn–Sham eigenvalues above that method's valence band, aligned by the far atoms with no charge correction. They're among the ten bands on either side of the last filled one, less those that spread over the cell. Without spin or spin–orbit coupling each holds two electrons. HSE06's solid reservoirs have r²SCAN+rVV10's cells, which are scaled to its own minimum unless they hold layers, chains or molecules. In a limit that is rich in one of the host's elements, the monolayer sets the other's, and no further compound is considered. A method in which the monolayer is unstable against its elements has no such limits. Heights count from the bent sheet, and nearest atoms are in Å from the defect's middle, with z along the normal. Moments are Hirshfeld's. A small v is a vacancy.", "notes": ["Se_Te–v_Te(across)(-1) has opposed moments in HSE06, which favours them, so it may be a broken-symmetry stand-in for the true spin state. Its largest moment is 0.9 μB there, and 0.7 in r²SCAN+rVV10.", "At the charge +2, HSE06 didn't hold a further hole at the defect."], "host_values": {"lattice_constants_Å": {"HSE06": [3.512], "r²SCAN+rVV10": [3.54], "rev-vdW-DF2": [3.538]}, "bonds_in_HSE06_Å": {"Mo–Te": [2.7]}, "band_gap_eV": {"HSE06": 1.57, "screened hybrid": 1.9, "r²SCAN+rVV10": 1.17, "rev-vdW-DF2": 1.11, "r²SCAN+rVV10 with spin–orbit coupling": 1.04, "G₀W₀ from r²SCAN, on HSE06's structure": 1.67}, "valence_band_from_the_vacuum_eV": {"HSE06": -5.22, "screened hybrid": -5.4, "r²SCAN+rVV10": -5.08, "rev-vdW-DF2": -5.08, "r²SCAN+rVV10 with spin–orbit coupling": -4.95}, "static_screening_length_in_r²SCAN+rVV10_Å": 67.6, "carriers_trapped_by_the_perfect_sheet": {"about": "In the same cells and methods, the sheet with no defect was searched for a pair of holes or of electrons that traps itself, from joined atoms and broken bonds, and in HSE06 for a single carrier, from a few distortions. A positive depth means that they are lower trapped than in the band, and a negative one that the state is metastable. No barrier to trapping was calculated, and none of this was checked against a measurement.", "states": [{"carriers": "an electron", "structure_in_HSE06": "No bond is made or broken. The largest moment is 0.78 μB, on Mo.", "transition": "(0/-1)", "below_the_conduction_band_eV": {"HSE06": -0.06, "screened hybrid": 0.02}}, {"carriers": "two electrons", "structure_in_HSE06": "No bond is made or broken. The largest moment is 0.80 μB, on Mo.", "transition": "(0/-2)", "below_the_conduction_band_eV": {"HSE06": -0.33, "screened hybrid": -0.24}}]}, "formation_energy_eV_per_formula_unit": {"HSE06": -1.0, "r²SCAN+rVV10": -0.66, "rev-vdW-DF2": -0.53}}, "formation_energy_when_neutral_eV": {"from solid Se (P3_121) and solid Te (P3_121)": {"HSE06": 1.87, "r²SCAN+rVV10": 1.8, "rev-vdW-DF2": 1.66}, "on the two limits": "They are lower bounds, since a guest's own compounds with the host's elements may form first, which can raise them by several eV.", "Mo-rich, with Se from solid Se (P3_121)": {"HSE06": 0.87, "r²SCAN+rVV10": 1.14, "rev-vdW-DF2": 1.13}, "Te-rich, with Se from solid Se (P3_121)": {"HSE06": 1.87, "r²SCAN+rVV10": 1.8, "rev-vdW-DF2": 1.66}}, "energy_to_part_it_into_its_two_neutral_defects_eV": {"HSE06": 0.17, "r²SCAN+rVV10": 0.16, "rev-vdW-DF2": 0.14}, "charge_with_the_Fermi_level_at_mid_gap": {"HSE06": "0", "screened hybrid": "0", "r²SCAN+rVV10": "0", "rev-vdW-DF2": "0"}, "charges_stable_within_the_gap": {"HSE06": [0, -1], "screened hybrid": [0, -1]}, "charge_transition_levels": [{"transition": "(+1/0)", "caution": "Some of these results are doubtful; see the notes after them.", "from_the_vacuum_eV": {"HSE06": -5.49, "screened hybrid": -5.49, "r²SCAN+rVV10": -5.48}, "above_the_valence_band_eV": {"HSE06": -0.28, "screened hybrid": -0.09, "r²SCAN+rVV10": -0.4}, "below_the_conduction_band_eV": {"HSE06": 1.85, "screened hybrid": 1.99, "r²SCAN+rVV10": 1.57}, "notes_on_the_results": {"caution": ["At the charge +1 the carrier is lower when spread over the cell in HSE06 and r²SCAN+rVV10, where a higher state that holds it is counted."]}}, {"transition": "(0/-1)", "from_the_vacuum_eV": {"HSE06": -4.12, "screened hybrid": -4.05, "r²SCAN+rVV10": -4.08, "rev-vdW-DF2": -4.0, "r²SCAN+rVV10 with spin–orbit coupling": -4.06}, "above_the_valence_band_eV": {"HSE06": 1.09, "screened hybrid": 1.35, "r²SCAN+rVV10": 1.0, "rev-vdW-DF2": 1.08, "r²SCAN+rVV10 with spin–orbit coupling": 0.89}, "below_the_conduction_band_eV": {"HSE06": 0.48, "screened hybrid": 0.55, "r²SCAN+rVV10": 0.18, "rev-vdW-DF2": 0.03, "r²SCAN+rVV10 with spin–orbit coupling": 0.15}}, {"transition": "(-1/-2)", "from_the_vacuum_eV": {"HSE06": -3.32, "screened hybrid": -3.27, "r²SCAN+rVV10": -3.31, "rev-vdW-DF2": -3.26, "r²SCAN+rVV10 with spin–orbit coupling": -3.3}, "above_the_valence_band_eV": {"HSE06": 1.89, "screened hybrid": 2.13, "r²SCAN+rVV10": 1.76, "rev-vdW-DF2": 1.82, "r²SCAN+rVV10 with spin–orbit coupling": 1.65}, "below_the_conduction_band_eV": {"HSE06": -0.32, "screened hybrid": -0.23, "r²SCAN+rVV10": -0.59, "rev-vdW-DF2": -0.71, "r²SCAN+rVV10 with spin–orbit coupling": -0.61}, "notes_on_the_results": {"caution": ["In HSE06 and the screened hybrid the perfect sheet's own level for trapped electrons is deeper than this one or within 0.2 eV of it, so in this step the defect holds them little better, if at all."]}}], "agreement_of_the_methods": "HSE06, r²SCAN+rVV10 and rev-vdW-DF2 agree on the sign of the formation energy from the elements, and span 0.21 eV, or 11% of the largest. HSE06, screened hybrid, r²SCAN+rVV10 and rev-vdW-DF2 agree on its charge at mid-gap. From the vacuum, the 3 functionals' (+1/0) levels span 0.01 eV, or 1% of HSE06's gap. From the vacuum, the 4 functionals' (0/-1) levels span 0.12 eV, or 8% of HSE06's gap. From the vacuum, the 4 functionals' (-1/-2) levels span 0.06 eV, or 4% of HSE06's gap.", "states": [{"charge": 1, "method": "HSE06", "net_spin_μB": 1, "structure": "One Se lies 0.25 Å inwards from a site of Te, with 3 Mo at 2.48 Å. A site of Te is empty, and around it Mo–Mo is 3.41 Å, against 3.51 Å in the perfect sheet. The two sites are 3.58 Å apart, one above the other.", "largest_moments_μB": ["Mo 0.34", "Mo 0.34", "Mo 0.34", "Se 0.08", "Mo -0.06", "Mo -0.06", "Mo -0.06"], "Bader_charges_e": ["Se -0.67"], "one_electron_levels_in_the_gap_eV": {"HSE06": ["0.94 (×2): up, empty, 70% on Mo, 30% on Te", "0.44: down, empty, 68% on Mo, 23% on Te, 9% on Se", "1.29 (×2): down, empty, 72% on Mo, 28% on Te"]}, "charge_correction_eV": 0.64, "nearest_atoms": ["Se 0.00 0.00 1.58", "Mo 0.00 -1.97 0.08", "Mo -1.71 0.98 0.08", "Mo 1.71 0.98 0.08", "Te -1.72 2.96 -1.76", "Te 1.70 -2.97 -1.76", "Te 1.72 2.96 -1.76", "Te 3.42 0.01 -1.76", "Te -1.70 -2.97 -1.76", "Te -3.42 0.01 -1.76", "Te -1.77 3.00 1.85", "Te 1.71 -3.03 1.84", "Te 1.77 3.00 1.84", "Te -1.71 -3.03 1.84", "Te 3.48 0.03 1.85", "Te -3.48 0.03 1.85"]}, {"charge": 0, "method": "HSE06", "net_spin_μB": 0, "structure": "One Se lies 0.05 Å inwards from a site of Te, with 3 Mo at 2.48 Å. A site of Te is empty, and around it Mo–Mo is 3.14 Å, against 3.51 Å in the perfect sheet. The two sites are 3.58 Å apart, one above the other. Of the host's atoms, these have drawn together: Mo–Mo from 3.51 to 3.14 Å (×3).", "Bader_charges_e": ["Se -0.63"], "one_electron_levels_in_the_gap_eV": {"HSE06": ["1.37 (×2): empty, 71% on Mo, 28% on Te"], "r²SCAN+rVV10 with spin–orbit coupling": ["0.86 (×4): empty"]}, "nearest_atoms": ["Se 0.00 0.00 1.79", "Mo 0.00 -1.81 0.10", "Mo -1.57 0.91 0.10", "Mo 1.57 0.91 0.10", "Te 1.68 -2.92 -1.73", "Te -3.37 0.01 -1.73", "Te -1.69 2.91 -1.73", "Te 3.37 0.01 -1.73", "Te 1.69 2.91 -1.73", "Te -1.68 -2.92 -1.73", "Te 1.75 2.97 1.83", "Te 1.70 -3.00 1.83", "Te -1.69 -3.00 1.83", "Te -3.45 0.03 1.83", "Te -1.75 2.97 1.83", "Te 3.45 0.03 1.83"]}, {"charge": -1, "method": "HSE06", "net_spin_μB": 1, "structure": "One Se lies 0.10 Å inwards from a site of Te, with 3 Mo at 2.50 Å. A site of Te is empty, and around it Mo–Mo is 3.21 (×2) and 3.38 Å, against 3.51 Å in the perfect sheet. The two sites are 3.58 Å apart, one above the other.", "largest_moments_μB": ["Mo 0.88", "Mo 0.88", "Mo -0.61", "Mo -0.25", "Mo -0.05", "Mo -0.05"], "Bader_charges_e": ["Se -0.68"], "one_electron_levels_in_the_gap_eV": {"HSE06": ["0.36: up, filled, 68% on Mo, 31% on Te"], "r²SCAN+rVV10 with spin–orbit coupling": ["0.44: filled"]}, "charge_correction_eV": 0.66, "nearest_atoms": ["Se 0.00 0.01 1.75", "Mo 0.00 -1.84 0.09", "Mo -1.69 0.89 0.14", "Mo 1.69 0.89 0.14", "Te 1.69 -2.93 -1.73", "Te -1.69 -2.93 -1.73", "Te -1.71 2.90 -1.70", "Te 1.71 2.90 -1.70", "Te -3.40 -0.02 -1.74", "Te 3.41 -0.02 -1.74", "Te 1.71 -3.01 1.83", "Te -1.71 -3.01 1.83", "Te -1.75 2.99 1.84", "Te 1.75 2.99 1.84", "Te 3.50 -0.01 1.88", "Te -3.50 -0.01 1.88"], "next_states_found": [{"higher_by_eV": {"HSE06": 0.21}, "net_spin_μB": 3, "structure": "One Se lies 0.33 Å inwards from a site of Te, with 3 Mo at 2.49 Å. A site of Te is empty, and around it Mo–Mo is 3.58 Å, against 3.51 Å in the perfect sheet. The two sites are 3.58 Å apart, one above the other."}]}, {"charge": -2, "method": "HSE06", "net_spin_μB": 2, "structure": "One Se lies 0.11 Å inwards from a site of Te, with 3 Mo at 2.50 Å. A site of Te is empty, and around it Mo–Mo is 3.31 Å, against 3.51 Å in the perfect sheet. The two sites are 3.58 Å apart, one above the other.", "largest_moments_μB": ["Mo 0.86", "Mo 0.86", "Mo 0.86", "Mo -0.26", "Mo -0.26", "Mo -0.26"], "Bader_charges_e": ["Se -0.72"], "one_electron_levels_in_the_gap_eV": {"HSE06": ["0.59 (×2): up, filled, 72% on Mo, 27% on Te", "0.44: down, filled, 73% on Mo, 21% on Te, 6% on Se"], "r²SCAN+rVV10 with spin–orbit coupling": ["0.28: filled", "0.64: filled", "0.68: filled"]}, "charge_correction_eV": 2.62, "nearest_atoms": ["Se 0.00 0.00 1.75", "Mo 0.00 -1.91 0.14", "Mo -1.66 0.96 0.14", "Mo 1.66 0.96 0.14", "Te 3.38 0.00 -1.72", "Te -1.69 2.93 -1.72", "Te 1.69 -2.93 -1.72", "Te 1.69 2.93 -1.71", "Te -1.69 -2.93 -1.71", "Te -3.38 0.00 -1.72", "Te -1.74 3.02 1.85", "Te 1.75 -3.02 1.86", "Te 3.49 0.00 1.85", "Te 1.74 3.02 1.85", "Te -3.49 0.00 1.85", "Te -1.75 -3.02 1.86"], "next_states_found": [{"higher_by_eV": {"HSE06": 0.13}, "net_spin_μB": 0, "structure": "One Se lies 0.10 Å inwards from a site of Te, with 3 Mo at 2.50 Å. A site of Te is empty, and around it Mo–Mo is 3.12, 3.33 and 3.42 Å, against 3.51 Å in the perfect sheet. The two sites are 3.58 Å apart, one above the other. Of the host's atoms, these have drawn together: Mo–Mo from 3.51 to 3.12 Å. Its moments are opposed (a broken-symmetry state), so this isn't a true gap between multiplets."}, {"higher_by_eV": {"HSE06": 0.32}, "net_spin_μB": 0, "structure": "One Se lies 0.05 Å inwards from a site of Te, with 3 Mo at 2.49 Å. A site of Te is empty, and around it Mo–Mo is 2.89, 3.30 and 3.38 Å, against 3.51 Å in the perfect sheet. The two sites are 3.58 Å apart, one above the other. Of the host's atoms, these have drawn together: Mo–Mo from 3.51 to 2.89 Å."}]}], "lowest_neutral_shapes_of_the_search": [{"method": "r²SCAN+rVV10, roughly, in the small cell", "above_the_lowest_eV": 0.0, "net_spin_μB": 0, "structure": "One Se lies 0.07 Å inwards from a site of Te, with 3 Mo at 2.50 Å. A site of Te is empty, and around it Mo–Mo is 3.20 Å, against 3.54 Å in the perfect sheet. The two sites are 3.58 Å apart, one above the other."}, {"method": "r²SCAN+rVV10, roughly, in the small cell", "above_the_lowest_eV": 0.46, "net_spin_μB": 2, "structure": "One Se lies 0.34 Å inwards from a site of Te, with 3 Mo at 2.47 and 2.50 (×2) Å. A site of Te is empty, and around it Mo–Mo is 3.47, 3.49 and 3.67 Å, against 3.54 Å in the perfect sheet. The two sites are 3.58 Å apart, one above the other."}, {"method": "r²SCAN+rVV10, roughly, in the small cell", "above_the_lowest_eV": 0.85, "net_spin_μB": 0, "structure": "One Se lies 1.63 Å inwards and 0.11 Å sideways from a site of Te, with 3 Mo at 2.42 Å. A site of Te is empty, and around it Mo–Mo is 4.14 (×2) and 4.28 Å, against 3.54 Å in the perfect sheet. The two sites are 3.58 Å apart, one above the other."}], "run_times": ["r²SCAN+rVV10 single point in our DFT code (36 atoms): 14 s on 4 vCPUs (AMD EPYC).", "r²SCAN+rVV10 rough relaxations of the search, up to eight in turn, in our DFT code, 25 runs (35 atoms): 36 to 968 s each on 4 vCPUs (AMD EPYC 9755).", "relaxations with a learned potential, and not DFT (35 atoms): 4 s on one shared H100.", "r²SCAN+rVV10 single point in our DFT code, 6 runs (107 to 108 atoms): 43 to 288 s each on 16 vCPUs (AMD EPYC, AMD EPYC 9755).", "r²SCAN+rVV10 relaxation in our DFT code, 15 runs (107 atoms): 147 to 1,719 s each on 16 vCPUs (AMD EPYC 9755, Intel Xeon 6975P-C).", "HSE06 single point in our DFT code (108 atoms): 14 s on one H100.", "HSE06 relaxation in our DFT code, 15 runs (107 atoms): 16 to 56 s each on one H100.", "HSE06 search for a lower electronic state in our DFT code, 4 runs (107 atoms): 53 to 67 s each on one H100.", "r²SCAN+rVV10 search for a lower electronic state in our DFT code, 5 runs (107 atoms): 651 to 2,233 s each on 16 vCPUs (AMD EPYC 9755).", "screened hybrid single point in our DFT code (108 atoms): 31 s on one H200.", "screened hybrid single point with a search for a lower electronic state in our DFT code, 4 runs (107 atoms): 63 to 162 s each on one H100.", "rev-vdW-DF2 single point in our DFT code (108 atoms): 26 s on 16 vCPUs (AMD EPYC).", "rev-vdW-DF2 relaxation with a search for a lower electronic state in our DFT code, 4 runs (107 atoms): 170 to 558 s each on 16 vCPUs (AMD EPYC 9755).", "r²SCAN+rVV10 spin–orbit single point in our DFT code (108 atoms): 15 s on one H200.", "r²SCAN+rVV10 spin–orbit single point with a search for a lower electronic state in our DFT code, 4 runs (107 atoms): 26 to 66 s each on one H100."]}